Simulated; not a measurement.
{"formula": "Cs2MnAuS4", "space_group": "Amm2", "property": "refractive index and optical absorption", "method": {"name": "r²SCAN+rVV10 by independent particles, moved to HSE06's gap, without excitons, local fields, phonons or spin–orbit coupling", "program": "dft", "known_error": "We have no test on magnets, and in our tests on 54 other crystals with direct gaps over 1.2 eV, it missed the refractive index measured below the gap by 3% on average."}, "notes": ["In a magnet one shift for all transitions is crude, and those within an ion's own shell, which colour many such crystals, are missing. If p, d or f levels of Au form a band edge, spin–orbit coupling mixes them, which can brighten a weak or forbidden transition, though not one that parity forbids, and can shrink the spread between polarisations.", "The onsets share the error of HSE06's gap. In our tests on 44 magnetic insulators of 3d metals, HSE06 missed the measured gap, mostly an edge of absorption, by 0.7 eV on average, and was usually too wide.", "The remaining notes are on the crystal's structure and ground state.", "Without a U, the gap in r²SCAN+rVV10 of a compound with moments on an open d shell can be several times too narrow.", "r²SCAN+rVV10 can choose the wrong magnetic order, or give one to a crystal that really has none."], "caution": "Some of these results are doubtful; see the notes after them.", "structure": {"cell": {"a": 6.832, "b": 5.967, "c": 14.363}, "sites": [["Cs", "2a", 0, 0, 0], ["Cs", "2b", 0.5, 0, 0.358], ["Mn", "2a", 0, 0, 0.6836], ["Au", "2b", 0.5, 0, 0.6797], ["S", "4c", 0.2405, 0, 0.5715], ["S", "4c", 0.2465, 0, 0.7915]], "relaxed_in": "r²SCAN+rVV10", "starting_structure": "a calculated one from the Open Quantum Materials Database"}, "values": {"refractive_index_at_long_wavelengths": 2.08, "electronic_permittivity": 4.35, "refractive_index_at_589_nm": 2.26, "refractive_index_at_589_nm_by_polarisation": {"along a": 2.69, "along b": 1.74, "along c": 2.24}, "birefringence_at_long_wavelengths": 0.69, "birefringence_at_589_nm": 0.944, "abbe_number": null, "onset_of_direct_absorption_at_1_per_μm_eV": 3.02, "onset_above_band_gap_eV": 0.63, "onset_of_direct_absorption_at_10_per_μm_eV": 3.21, "direct_absorption_at_589_nm_per_μm": 0, "efficiency_of_an_ideal_solar_cell_0.5_μm_thick_by_direct_absorption_percent": 5.4}, "ground_state": {"method": "r²SCAN+rVV10", "program": "dft", "energy_above_hull_meV_per_atom": 85, "magnetic_order": "antiferromagnetic"}, "notes_on_the_results": {"notes": ["Every transition is moved up by 0.79 eV, which makes the least direct gap 2.41 eV, as in HSE06. The band gap in HSE06 is 2.39 eV, and without phonons nothing is absorbed between the two.", "The transition across r²SCAN+rVV10's least direct gap is forbidden or nearly so: its Kane energy 2|p|²/m is under 0.01 eV. The first transition at that point whose mean Kane energy is 1 eV or more lies 0.83 eV higher.", "Direct absorption that is under 1 per μm, but can still matter in a thick piece, begins at the least direct gap of 2.41 eV.", "Some polarisation reaches 1 per μm at 2.74 eV, but from 2.77 to 2.95 eV none does, and only at 3.06 eV do they all. By axis, it is first reached at 2.74 eV along a, 3.06 eV along b and 3.04 eV along c. In between, the strongest absorption falls back to 0.80 per μm, at 2.84 eV.", "Up to 9 eV, the mean ε₂, smoothed by 0.1 eV, has 5 peaks, of which the lowest in energy and the most prominent are 7.0 at 3.9 eV, 3.8 at 5.3 eV, 3.9 at 6.2 eV and 3.5 at 8.0 eV.", "The mean index rises by 0.1856 from 656 to 486 nm, for an Abbe number of 6.8, which doesn't count, since the crystal absorbs at or near those wavelengths.", "Sunlight (AM1.5G) offers 7.6 mA/cm² above the band gap of 2.39 eV, of which a film 500 nm thick on a mirror, with no reflection at its front, absorbs 2.8. With only the radiative loss of a perfect absorber with that gap, a film's efficiency would be 5.4%.", "A weaker band lies below the main absorption, and the onset at 1 per μm may be either's."]}, "run_times": {"this_property": ["HSE06 single point with band energies (16 atoms, 24 k-points, bands at 1 k-point, spin-polarised): 46 s on 32 vCPUs (Intel Xeon).", "r²SCAN+rVV10 single point with independent-particle optics (16 atoms, 80 k-points, 20-point k-mesh for the optics, 185 bands, k·p interpolation between the k-points, spin-polarised): 2.1 min on 16 vCPUs (Intel Xeon).", "r²SCAN+rVV10 single point with independent-particle optics (16 atoms, 80 k-points, 1 k-point for the optics, 44 empty bands, spin-polarised): 85 s on 16 vCPUs (AMD EPYC).", "Together these used 80 vCPU-minutes."]}}